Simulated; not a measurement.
{"property": "adsorption energy", "adsorbate": "WF6", "adsorbate_name": "tungsten hexafluoride", "adsorbate_formula": "F6W", "surface": "bare monoclinic WO₃(001)", "series": ["Adsorption of WF6 on bare oxides, changing the oxide"], "definition": "The energy of the slab with one adsorbate, less those of the relaxed clean slab and the free adsorbate, so that a negative one means binding. It has no zero-point, thermal or spin–orbit term.", "method": "Plane-wave PAW DFT, with a dipole correction and Gaussian smearing of 0.01 eV, extrapolated to none. r²SCAN+rVV10 relaxed the slabs at a cutoff of 570 eV with a shifted 2×2 mesh. rev-vdW-DF2, RPBE-D3, HSE06-D3 and ωB97M-V are self-consistent single points on those structures, at 510 eV (570 for ωB97M-V). D3 is the dftd3 library's, with zero damping for RPBE and Becke–Johnson damping for HSE06. The free adsorbate is in a box, at Γ. The DFT code's cutoffs are the middle of a smooth edge, and its single points have its search for lower electronic states. The slab's runs have no spin, and that with the adsorbate was tested for a magnetic state.", "slab": "The slab was cut from the bulk crystal, with 4 layers of octahedra, of which the lowest 2 are held. Half of the outer W keep their upright O. Its back is bare and relaxed. Its cell has 96 O and 32 W, and one adsorbate on one side, which is 0.92 per nm².", "search": "The learned potential PET-MAD with D3 and another learned potential proposed poses from 240 starts and 48 further moves. DFT took a few steps in 10 trials, and went on to relax 4. The search was for the whole molecule, and didn't look for its reactions, whose products may lie much lower. Starts were put in contact, so a barrier may lie between the gas and a structure here.", "known_errors": "Against 25 measured energies of small molecules on bare MgO, TiO₂ and ZnO, r²SCAN+rVV10 passed our check. It missed them by 0.12 eV on average (20% of their mean), always binding too strongly, and changes between like cases by 0.08 eV (23%). The other methods' errors in the energies were 9% in rev-vdW-DF2, 17% in RPBE-D3, 24% in HSE06-D3 and 19% in ωB97M-V. None of those adsorbates had F or W, so this case counts as unchecked. In 76 adsorptions of molecules on silicon and, less often, its oxide and nitride, mostly weak ones, the mean differences from our values corrected to CCSD(T) were 8% (0.05 eV) for r²SCAN+rVV10, 10% for rev-vdW-DF2, 12% for ωB97M-V, 15% for RPBE-D3 and 17% for HSE06-D3. In 70 random cases, two searches that were at least as thorough as this one differed by over 0.05 eV in five (by up to 1.2 eV, or about 50%), and in a sixth only one of them found a minimum with the molecule whole. So a lower structure is missed in a few per cent or more. In 25 cases, 1.3 to 2 times the area moved the energy by 0.02 eV on average (1%), and 0.19 at most. In 27 cases on nine crystalline faces, a slab half as thick again moved it by 0.01 eV on average (1%) and 0.08 at most, but on rutile TiO₂(110) the thickness moved it by up to 0.3 eV (12%).", "notes": ["The crystal's relaxed lattice is up to 2.5% from the measured one (Acta Cryst. B 25, 1420), and the slab's W planes lie 3 to 4% further apart than in that relaxed crystal."], "adsorption_energy_eV": {"r²SCAN+rVV10": -0.69, "rev-vdW-DF2": -0.45, "RPBE-D3": -0.49, "HSE06-D3": -0.67, "ωB97M-V": -0.64}, "agreement": "The 5 functionals agree on the sign. They span 0.24 eV, or 35% of r²SCAN+rVV10's value.", "log10_of_the_desorption_rate_per_s": {"about": "Only an estimate, which takes the binding energy for the barrier. Its prefactor of 1e16 per second is assumed, and could be off by two or three powers of ten. Each 0.1 eV of error in the energy is about another, and r²SCAN+rVV10 mostly binds too strongly, so the true rate is probably higher, and may lie outside the range. A reaction may come first.", "150 °C": {"r²SCAN+rVV10": 8, "range_over_the_functionals": [8, 11]}, "300 °C": {"r²SCAN+rVV10": 10, "range_over_the_functionals": [10, 12]}}, "in_r²SCAN+rVV10": {"geometry": {"about": "A bond here is a distance within 0.4 Å of the sum of two covalent radii, or 0.3 Å with H.", "binding": "1 of its F is bonded to 1 W of the surface.", "bonds_to_the_surface": {"adsorbate F (which had bonds to 1 W) to surface W (which had bonds to 5 O)": {"ang": [2.43], "bond_index_ICOBI": [0.11]}}, "height_of_its_lowest_F_over_the_outermost_O_ang": -0.02, "its_most_changed_bonds_free_and_adsorbed_ang": {"W–F": [[1.838, 1.891], [1.838, 1.822], [1.838, 1.83], [1.838, 1.831]]}, "largest_move_in_the_slab_but_for_H_ang": {"O": 0.12}, "shortest_distance_to_its_periodic_images_ang": 6.85}, "parts_of_the_energy_eV": {"straining_the_slab": 0.05, "straining_the_adsorbate": 0.06, "joining_the_two_in_those_shapes": -0.8}, "rVV10's_term_within_the_whole_eV": -0.35, "bader_charges_e": {"net_on_the_adsorbate's_atoms": 0.0, "at_its_closest_bonds_before_and_after": {"adsorbate F (which had bonds to 1 W)": [-0.58, -0.66], "surface W (which had bonds to 5 O)": [3.13, 3.15]}}, "dipole_of_the_free_adsorbate_debye": 0.0, "shift_of_the_vacuum_level_on_adsorption_eV": -0.54, "other_relaxed_structures": [{"binding": "Its W is bonded to 1 O of the surface; 1 of its F is bonded to 1 W of the surface.", "closest_bonds": ["adsorbate W (which had bonds to 6 F) to surface O (which had bonds to 1 W), 2.14 Å", "adsorbate F (which had bonds to 1 W) to surface W (which had bonds to 5 O), 2.22 Å"], "energy_from_the_same_zero_eV": -0.62}], "structure": {"about": "In Å, from the slab's nearest atom, with z along the outward normal.", "cell_ang": [[10.416, 0.0, 0.0], [-0.042, 10.416, 0.0], [0.0, 0.0, 37.0]], "adsorbate": ["W -0.24 0.22 4.09", "F 0.50 -0.06 2.37", "F -0.98 0.52 5.73", "F -1.90 0.00 3.34", "F -0.28 2.01 3.70", "F -0.16 -1.58 4.37", "F 1.45 0.39 4.76"], "nearest_atoms_of_the_slab": ["W 0.00 0.00 0.00", "O 1.18 -1.46 0.13", "O 1.44 1.16 0.08", "O -1.35 -1.20 0.67", "O -1.13 1.38 0.62", "O -2.90 2.55 2.40", "O 2.59 2.18 2.38", "O 2.28 -2.62 2.37", "O -2.53 -2.96 2.41", "W 2.62 -2.59 0.72", "O -4.03 -1.46 0.64", "W -2.60 2.61 0.74", "W 2.67 2.54 0.73", "W -2.51 -2.66 0.74", "O -3.74 1.10 0.20", "O 1.15 3.74 0.62", "O -1.41 4.06 0.68", "O 3.82 -1.14 0.66"]}}, "orbital_levels_from_the_vacuum_eV": {"about": "A thin slab's edges differ from a thick crystal's, and may be those of either face. An empty level within 1.2 eV of the vacuum is left out.", "r²SCAN+rVV10": {"clean_slab_over_the_whole_zone": {"highest_filled": -8.24, "lowest_empty": -6.9}, "free_adsorbate": {"highest_filled": -11.17, "lowest_empty": -5.23}, "clean_slab_on_the_mesh": {"highest_filled": -8.37, "lowest_empty": -6.31}, "with_the_adsorbate_on_the_mesh": {"highest_filled": -7.83, "lowest_empty": -5.77, "shares_of_those_on_the_adsorbate": [0.0, 0.0]}}, "HSE06": {"clean_slab_over_the_whole_zone": {"highest_filled": -8.99, "lowest_empty": -6.78}, "free_adsorbate": {"highest_filled": -12.37, "lowest_empty": -4.98}, "clean_slab_on_the_mesh": {"highest_filled": -9.12, "lowest_empty": -6.17}, "with_the_adsorbate_on_the_mesh": {"highest_filled": -8.58, "lowest_empty": -5.63, "shares_of_those_on_the_adsorbate": [0.0, 0.0]}}}, "runs_below": "They are those on the slab with its adsorbate, and any that ran out of memory. The references' had like inputs, and are left out with their warnings. The first steps were stopped after six on purpose, which the DFT code can call a failure.", "run_times": ["relaxations with a learned potential, and not DFT (135 atoms): 31 s on one shared H100.", "search for poses with the learned potential PET-MAD-S 1.6.0 and D3 (135 atoms): 1,352 s on 16 vCPUs (Intel Xeon).", "r²SCAN+rVV10 first steps from several poses in the DFT code, 3 runs (135 atoms): 459 to 5,451 s each on 8 vCPUs (AMD EPYC, Intel Xeon).", "r²SCAN+rVV10 relaxation, 4 runs (135 atoms): 492 to 1,242 s each on 8 vCPUs (AMD EPYC, Intel Xeon).", "r²SCAN+rVV10 single point, 2 runs (135 atoms): 330 to 423 s each on 16 vCPUs (AMD EPYC).", "rev-vdW-DF2 and RPBE single points (135 atoms): 132 s on 8 vCPUs (AMD EPYC).", "HSE06 single point (135 atoms): 1,721 s on 16 vCPUs (Intel Xeon).", "run in the DFT code that needed more memory: 1,819 s on 16 vCPUs (AMD EPYC).", "ωB97M-V single point (135 atoms): 1,851 s on 32 vCPUs (AMD EPYC)."]}